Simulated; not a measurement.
{"formula": "PtHg", "space_group": "P4/mmm", "property": "relaxed structure and ground state", "method": {"name": "revPBE", "program": "dft", "in_general": "The crystal is relaxed with density functional theory in a plane-wave PAW code, using revPBE, a GGA functional, with spin. DFT starts from a learned potential's guess (PET-MAD or PET-OMat) where that lies near the starting structure, and from the starting structure too where the guess goes far. A few collinear magnetic orders are tried wherever a moment survives, and the relaxation keeps the starting symmetry unless such an order lowers it. All this is at 0 K, for perfectly ordered crystals, without zero-point energy, spin–orbit coupling, a Hubbard U or long-range dispersion forces."}, "values": {"volume_Å3_per_atom": 18.41, "density_g_per_cm3": 17.85, "formation_energy_eV_per_atom": 0.159, "band_gap_eV": 0.0, "magnetic_order": "none"}, "structure": {"cell": {"a": 3.05, "c": 3.958}, "sites": [["Pt", "1a", 0, 0, 0], ["Hg", "1d", 0.5, 0.5, 0.5]], "relaxed_in": "revPBE", "starting_structure": "a measured one from the Crystallography Open Database", "before_relaxation": {"space_group": "P4/mmm", "cell": {"a": 2.971, "c": 3.825}, "sites": [["Pt", "1a", 0, 0, 0], ["Hg", "1d", 0.5, 0.5, 0.5]]}}, "measured": ["Measured at an unlisted temperature: a = 2.971 Å and c = 3.825 Å (Monatshefte für Chemie 84, 692, 1953; COD 1523215). The relaxed volume is 9.1% larger."], "notes_on_the_results": {"notes": ["Relaxed PtHg: space group P4/mmm, 2 atoms in the primitive cell, 18.41 Å³ per atom, 17.85 g/cm³", "Neighbours: Pt has 8 Hg at 2.93 Å and 4 Pt at 3.05 Å [cuboctahedron]. Hg has 8 Pt at 2.93 Å and 4 Hg at 3.05 Å [cuboctahedron].", "Formation energy: 0.159 eV per atom, from fcc Pt (space group Fm-3m) and fcc Hg (space group Fm-3m; revPBE puts this form 1 meV per atom lower than α-Hg).", "Magnetism: no moments. No lower state came from starting with parallel spins.", "Band gap (revPBE): none, so it is a metal. The density of states at the Fermi level, averaged over about 0.1 eV, is 0.26 per eV per atom."]}, "run_times": {"this_calculation": ["revPBE single point, 4 runs (2 atoms): from 5 s (256 k-points, spin-polarised) to 6 s (1,372 k-points, spin-polarised, light settings) on 4 vCPUs (Intel Xeon), summing to 22 s.", "revPBE relaxation, 2 runs (2 atoms, 5 steps): 11 s (2,592 k-points) and 13 s (5,632 k-points) on 4 vCPUs (Intel Xeon).", "revPBE single point with band energies (2 atoms, 1,134 k-points, bands at 481 k-points): 4 s on 4 vCPUs (AMD EPYC).", "Together these used 3.3 vCPU-minutes."]}}